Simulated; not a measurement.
{"formula": "ZrRuRhAl", "space_group": "F-43m", "property": "band gap", "method": {"name": "HSE06, without phonons or spin–orbit coupling, but for the values that name the coupling", "program": "dft"}, "notes": ["The change that spin–orbit coupling makes to the gap is from HSE06 made self-consistent with it.", "Coordinates of k are in the reciprocal axes of the conventional cell."], "caution": "Some of these results are doubtful; see the notes after them.", "values": {"band_gap_eV": 0.23, "gap_type": "direct", "valence_top_at": "Γ", "conduction_bottom_at": "Γ", "least_direct_gap_eV": 0.23, "band_gap_with_spin_orbit_eV": 0.18, "least_direct_gap_with_spin_orbit_eV": 0.18}, "structure": {"cell": {"a": 6.267}, "sites": [["Zr", "4a", 0, 0, 0], ["Ru", "4c", 0.25, 0.25, 0.25], ["Rh", "4d", 0.75, 0.75, 0.75], ["Al", "4b", 0.5, 0.5, 0.5]], "relaxed_in": "r²SCAN", "starting_structure": "a calculated one from the Alexandria database"}, "ground_state": {"method": "r²SCAN", "program": "dft", "energy_above_hull_meV_per_atom": 0, "band_gap_eV": 0.0, "magnetic_order": "none"}, "notes_on_the_results": {"notes": ["The conduction bands are as low at a point near k = (0.33, 0, 0), to within 0.01 eV.", "In so narrow a gap the coupling may have inverted the bands, which this calculation doesn't check.", "The remaining notes are on the crystal's structure and ground state.", "The ground state's bands, in r²SCAN, touch or overlap only slightly, and that functional can close a real gap."], "on_the_method": {"known_error": "In our tests on 13 compounds of Ru, Rh or Os without moments, to which it gave under 2.3 eV, HSE06's gap was always wider than the measured one, by 0.35 eV on average."}}, "run_times": {"this_property": ["HSE06 single point with band energies, 5 runs (4 atoms, 6×6×6 k-mesh, bands at 2 k-points): 14 to 20 s each on 16 vCPUs, summing to 79 s.", "r²SCAN+SOC single point with band energies (4 atoms, 432 k-points, with a search for the band edges over many further k-points): 11 s on 4 vCPUs (AMD EPYC).", "HSE06+SOC single point with band energies, 5 runs (4 atoms, 6×6×6 k-mesh, bands at 2 k-points): 93 s to 2.0 min each on 16 vCPUs (AMD EPYC), summing to 9.0 min.", "Together these used 2.8 vCPU-hours."]}}